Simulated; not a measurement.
{"formula": "La3Mg2Ag", "space_group": "P4/mmm", "property": "magnetic moments under pressure", "method": {"name": "r²SCAN, from cells of slightly less and more volume with the shape and atoms relaxed, at 0 K", "program": "dft", "known_error": "In our tests of r²SCAN on three strongly magnetic metals, the net moment's fall with pressure was within 12% of the measured one in two of them, but three times too small in YFe₂, and in 29 crystals whose d ln m/d ln V was 1 or more, another meta-GGA found no magnetic order in half, and typically differed by a factor of two in the rest."}, "caution": "The crystal's structure or ground state is in some doubt; see the notes after the results.", "structure": {"cell": {"a": 3.93, "c": 11.709}, "sites": [["La", "1a", 0, 0, 0], ["La", "2g", 0, 0, 0.3444], ["Mg", "2h", 0.5, 0.5, 0.1682], ["Ag", "1d", 0.5, 0.5, 0.5]], "relaxed_in": "r²SCAN", "starting_structure": "a calculated one from the Alexandria database"}, "values": {"log_moment_slope_with_log_volume": 2.74, "hydrostatic_bulk_modulus_GPa": 39.6}, "ground_state": {"method": "r²SCAN", "program": "dft", "energy_above_hull_meV_per_atom": 11, "magnetic_order": "ferromagnetic", "kind_of_order_is_decided_in_this_method": false}, "notes_on_the_results": {"notes": ["With 2% less and more volume (steps of 0.02 in ln V), and the shape and atoms relaxed, in the same magnetic order, the pressure changes by +0.82 and −0.76 GPa, which is a bulk modulus of 39.6 GPa. Each 1% of volume changes a by 0.27% and c by 0.46%.", "The integral of the spin density's size, which is 0.11 μB per atom, changes by −5.29% when squeezed and by +5.68% when stretched, so d ln m/d ln V is 2.74. The net moment changes by +0.005 and −0.004 μB per formula unit.", "The remaining notes are on the crystal's structure and ground state.", "The magnetic order is undecided, since the lowest states are too close to rank with confidence. DFT often gives a metal weak moments that the real one lacks, so this one's may not be real."]}, "run_times": {"this_property": ["r²SCAN relaxation in a fixed cell, 5 runs (6 atoms, 486 k-points, spin-polarised): from 12 s (1 step) to 26 s (3 steps) on 16 vCPUs (AMD EPYC), summing to 98 s."]}}